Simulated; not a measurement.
{"material": "Cu(111) on C(001) (diamond structure)", "family": "metal films on covalent crystals", "design": {"metal": "Cu(111)", "substrate": "diamond(001)"}, "interface": "Cu(111) on C(001) (diamond structure)", "metal_structure": "fcc", "model": "A clean film on a clean face, at 0 K. It is strained to a common cell with at least six of its atoms to a layer, and never to a smaller one or a multiple of that, even where the two lattices match, so it usually meets the face at many different sites. The work of adhesion is the work to part them, or twice the metal's surface energy if that is less. The contact angle follows from it by the Young–Dupré equation.", "method": "r²SCAN+rVV10 with PAW at 450 eV, in the DFT code. The learned potential PET-MAD searched for the face's reconstruction and the film's placing, and DFT relaxed the lowest that it found, with the ceramic's lower half held and the film's outer layers rigid. There is no dipole correction. Each material's crystal and surface energy, and an insulator's band edges, were calculated once beforehand, and aren't among this design's timed runs.", "check_against_measurements": {"summary": "This method failed its check. The work of adhesion was compared with published wetting, mostly read at second hand. Nearly all is of liquid drops, whose works were divided by 0.78, the median ratio of the liquids' measured tensions to the calculated surface energies. On 27 pairs, changes were 0.65 J/m² off, where 0.45 was allowed and predicting none gives 0.61, and the values were 0.7 J/m² too high on average, perhaps because the measured faces were oxidised. Changes of metal on one crystal were 0.44 off, against 0.70, and changes of crystal 0.92, against 0.36. The angle was not scored, and the height and the barrier are unchecked. Only six of the listed crystals were compared, and no film of Sb, Bi or a compound.", "properties": {}}, "work_of_adhesion_J_per_m2": 2.74, "work_to_part_J_per_m2": 2.74, "work_to_part_before_sides_relax_J_per_m2": 4.01, "work_to_part_by_PET_MAD_J_per_m2": 2.05, "given_back_as_sides_relax_J_per_m2": {"film": 0.08, "ceramic": 1.19}, "contact_angle_degrees": 61, "metal_surface_energy_J_per_m2": 1.85, "ceramic_surface_energy_mean_of_both_faces_J_per_m2": 5.57, "first_layer_above_highest_ceramic_atom_angstrom": 1.81, "first_layer_to_nearest_ceramic_atom": {"Cu–C": {"least_angstrom": 1.98, "mean_angstrom": 2.14, "film_atoms": 12, "film_atoms_near_the_least": 10, "near_means_within_angstrom": 0.35}}, "in_the_top_angstrom_of_a_cell_of_the_bare_face": "4 C", "area_angstrom2": 63.3, "film_principal_strains": [-0.0008, -0.0385], "angle_as_laid_between_film_shortest_in_plane_bond_and_face_shortest_repeat_degrees": 31.0, "k_mesh": [5, 2, 1], "electron_barrier_with_HSE06_edges_eV": 4.46, "ceramic_HSE06_gap_on_its_mesh_eV": 5.34, "barrier_range_over_the_middle_atoms_eV": 0.4, "barrier_definition": "The bulk's HSE06 conduction edge, lined up on the electrostatic potential at the slab's middle atoms, less the slab's r²SCAN+rVV10 Fermi level. The range is the span of those atoms' line-ups. That span is between single sites of a thin, relaxed slab, and isn't the mean's error. In 173 test designs the innermost atoms alone moved the mean by at most about 0.25 eV.", "bulk_HSE06_and_r2SCAN_edges_seconds_on_16_CPUs": 7, "structure_relaxed_by_PET_MAD": {"cell_angstrom": [[5.032, 0.0, 0.0], [0.0, 12.58, 0.0], [0.0, 0.0, 26.865]], "elements": ["C", "C", "C", "C", "C", "C", "C", "C", "C", "C", "C", "C", "C", "C", "C", "C", "C", "C", "C", "C", "C", "C", "C", "C", "C", "C", "C", "C", "C", "C", "C", "C", "C", "C", "C", "C", "C", "C", "C", "C", "C", "C", "C", "C", "C", "C", "C", "C", "C", "C", "C", "C", "C", "C", "C", "C", "C", "C", "C", "C", "C", "C", "C", "C", "C", "C", "C", "C", "C", "C", "C", "C", "C", "C", "C", "C", "C", "C", "C", "C", "C", "C", "C", "C", "C", "C", "C", "C", "C", "C", "C", "C", "C", "C", "C", "C", "C", "C", "C", "C", "Cu", "Cu", "Cu", "Cu", "Cu", "Cu", "Cu", "Cu", "Cu", "Cu", "Cu", "Cu", "Cu", "Cu", "Cu", "Cu", "Cu", "Cu", "Cu", "Cu", "Cu", "Cu", "Cu", "Cu", "Cu", "Cu", "Cu", "Cu", "Cu", "Cu", "Cu", "Cu", "Cu", "Cu", "Cu", "Cu", "Cu", "Cu", "Cu", "Cu", "Cu", "Cu", "Cu", "Cu", "Cu", "Cu", "Cu", "Cu"], "positions_angstrom": [[0.687, 1.26, 5.5], [0.687, 3.776, 5.5], [0.687, 6.292, 5.5], [0.687, 8.807, 5.5], [0.687, 11.323, 5.5], [4.344, 1.26, 5.5], [4.344, 3.776, 5.5], [4.344, 6.292, 5.5], [4.344, 8.808, 5.5], [4.344, 11.323, 5.5], [1.165, 0.002, 6.179], [1.165, 2.517, 6.179], [1.165, 5.033, 6.179], [1.165, 7.549, 6.179], [1.165, 10.065, 6.179], [3.866, 0.002, 6.179], [3.866, 2.518, 6.179], [3.866, 5.034, 6.179], [3.866, 7.549, 6.179], [3.866, 10.065, 6.179], [5.031, 0.001, 7.237], [5.031, 2.517, 7.237], [5.031, 5.033, 7.237], [5.031, 7.549, 7.237], [5.031, 10.065, 7.237], [2.516, 0.001, 6.983], [2.516, 2.517, 6.983], [2.516, 5.033, 6.983], [2.516, 7.549, 6.983], [2.516, 10.065, 6.983], [2.516, 1.259, 7.928], [2.516, 3.775, 7.928], [2.516, 6.291, 7.928], [2.516, 8.806, 7.928], [2.516, 11.322, 7.928], [5.032, 1.259, 8.072], [5.032, 3.775, 8.072], [5.032, 6.291, 8.072], [5.032, 8.807, 8.072], [5.032, 11.323, 8.072], [1.258, 1.258, 8.896], [1.258, 3.774, 8.896], [1.258, 6.29, 8.896], [1.258, 8.806, 8.896], [1.258, 11.322, 8.896], [3.774, 1.258, 8.896], [3.774, 3.774, 8.896], [3.774, 6.29, 8.896], [3.774, 8.806, 8.896], [3.774, 11.322, 8.896], [1.281, 0.0, 9.781], [1.28, 2.517, 9.785], [1.28, 5.033, 9.788], [1.28, 7.547, 9.788], [1.28, 10.063, 9.785], [3.75, 0.0, 9.781], [3.75, 2.517, 9.784], [3.75, 5.033, 9.787], [3.75, 7.547, 9.788], [3.75, 10.063, 9.784], [-0.001, 0.001, 10.611], [-0.001, 2.517, 10.618], [-0.002, 5.034, 10.624], [-0.002, 7.548, 10.624], [-0.001, 10.064, 10.619], [2.516, 0.0, 10.729], [2.516, 2.516, 10.732], [2.515, 5.032, 10.74], [2.515, 7.548, 10.74], [2.516, 10.064, 10.732], [2.516, 1.259, 11.654], [2.515, 3.772, 11.665], [2.513, 6.291, 11.673], [2.515, 8.81, 11.666], [2.516, 11.323, 11.654], [5.031, 11.329, 11.458], [5.032, 1.254, 11.458], [5.031, 3.777, 11.468], [5.027, 6.292, 11.475], [5.031, 8.806, 11.468], [1.168, 1.255, 12.461], [1.169, 3.768, 12.476], [1.162, 6.291, 12.485], [1.169, 8.813, 12.477], [1.168, 11.326, 12.461], [3.865, 1.258, 12.464], [3.859, 3.768, 12.48], [3.859, 6.291, 12.485], [3.859, 8.816, 12.48], [3.865, 11.326, 12.465], [0.83, 0.0, 13.259], [0.799, 2.506, 13.256], [0.793, 5.024, 13.28], [0.793, 7.557, 13.281], [0.798, 10.076, 13.256], [4.197, 0.001, 13.279], [4.238, 2.506, 13.254], [4.223, 5.024, 13.288], [4.223, 7.558, 13.289], [4.239, 10.076, 13.254], [0.189, 4.289, 15.204], [2.701, 4.24, 15.059], [1.456, 6.29, 15.01], [0.19, 8.297, 15.207], [3.886, 6.289, 15.095], [2.703, 8.35, 15.052], [1.422, 10.421, 15.144], [0.151, 12.585, 15.144], [3.893, 10.418, 15.188], [2.67, 12.592, 14.897], [1.418, 2.178, 15.148], [3.896, 2.174, 15.19], [0.161, 2.754, 17.25], [2.67, 2.755, 17.24], [1.439, 4.855, 17.219], [0.165, 6.925, 17.247], [3.928, 4.85, 17.231], [2.673, 6.949, 17.193], [1.43, 9.044, 17.228], [0.16, 11.148, 17.235], [3.937, 9.038, 17.239], [2.672, 11.155, 17.199], [1.426, 13.235, 17.161], [3.924, 13.235, 17.182], [0.163, 1.315, 19.309], [2.679, 1.315, 19.309], [1.421, 3.412, 19.309], [0.163, 5.508, 19.309], [3.937, 3.412, 19.309], [2.679, 5.508, 19.309], [1.421, 7.605, 19.309], [0.163, 9.702, 19.309], [3.937, 7.605, 19.309], [2.679, 9.702, 19.309], [1.421, 11.798, 19.309], [3.937, 11.798, 19.309], [0.163, 4.11, 21.365], [2.679, 4.11, 21.365], [1.421, 6.207, 21.365], [0.163, 8.304, 21.365], [3.937, 6.207, 21.365], [2.679, 8.304, 21.365], [1.421, 10.4, 21.365], [0.163, 12.497, 21.365], [3.937, 10.4, 21.365], [2.679, 12.497, 21.365], [1.421, 2.014, 21.365], [3.937, 2.014, 21.365]]}, "structure_relaxed_by_DFT": {"cell_angstrom": [[5.032, 0.0, 0.0], [0.0, 12.58, 0.0], [0.0, 0.0, 26.865]], "elements": ["C", "C", "C", "C", "C", "C", "C", "C", "C", "C", "C", "C", "C", "C", "C", "C", "C", "C", "C", "C", "C", "C", "C", "C", "C", "C", "C", "C", "C", "C", "C", "C", "C", "C", "C", "C", "C", "C", "C", "C", "C", "C", "C", "C", "C", "C", "C", "C", "C", "C", "C", "C", "C", "C", "C", "C", "C", "C", "C", "C", "C", "C", "C", "C", "C", "C", "C", "C", "C", "C", "C", "C", "C", "C", "C", "C", "C", "C", "C", "C", "C", "C", "C", "C", "C", "C", "C", "C", "C", "C", "C", "C", "C", "C", "C", "C", "C", "C", "C", "C", "Cu", "Cu", "Cu", "Cu", "Cu", "Cu", "Cu", "Cu", "Cu", "Cu", "Cu", "Cu", "Cu", "Cu", "Cu", "Cu", "Cu", "Cu", "Cu", "Cu", "Cu", "Cu", "Cu", "Cu", "Cu", "Cu", "Cu", "Cu", "Cu", "Cu", "Cu", "Cu", "Cu", "Cu", "Cu", "Cu", "Cu", "Cu", "Cu", "Cu", "Cu", "Cu", "Cu", "Cu", "Cu", "Cu", "Cu", "Cu"], "positions_angstrom": [[0.687, 1.26, 5.5], [0.687, 3.776, 5.5], [0.687, 6.292, 5.5], [0.687, 8.807, 5.5], [0.687, 11.323, 5.5], [4.344, 1.26, 5.5], [4.344, 3.776, 5.5], [4.344, 6.292, 5.5], [4.344, 8.808, 5.5], [4.344, 11.323, 5.5], [1.165, 0.002, 6.179], [1.165, 2.517, 6.179], [1.165, 5.033, 6.179], [1.165, 7.549, 6.179], [1.165, 10.065, 6.179], [3.866, 0.002, 6.179], [3.866, 2.518, 6.179], [3.866, 5.034, 6.179], [3.866, 7.549, 6.179], [3.866, 10.065, 6.179], [5.031, 0.001, 7.237], [5.031, 2.517, 7.237], [5.031, 5.033, 7.237], [5.031, 7.549, 7.237], [5.031, 10.065, 7.237], [2.516, 0.001, 6.983], [2.516, 2.517, 6.983], [2.516, 5.033, 6.983], [2.516, 7.549, 6.983], [2.516, 10.065, 6.983], [2.516, 1.259, 7.928], [2.516, 3.775, 7.928], [2.516, 6.291, 7.928], [2.516, 8.806, 7.928], [2.516, 11.322, 7.928], [5.032, 1.259, 8.072], [5.032, 3.775, 8.072], [5.032, 6.291, 8.072], [5.032, 8.807, 8.072], [5.032, 11.323, 8.072], [1.258, 1.258, 8.896], [1.258, 3.774, 8.896], [1.258, 6.29, 8.896], [1.258, 8.806, 8.896], [1.258, 11.322, 8.896], [3.774, 1.258, 8.896], [3.774, 3.774, 8.896], [3.774, 6.29, 8.896], [3.774, 8.806, 8.896], [3.774, 11.322, 8.896], [1.281, 0.0, 9.781], [1.28, 2.517, 9.784], [1.28, 5.033, 9.786], [1.28, 7.547, 9.787], [1.28, 10.063, 9.784], [3.748, 0.0, 9.781], [3.749, 2.517, 9.784], [3.749, 5.033, 9.786], [3.749, 7.547, 9.786], [3.749, 10.063, 9.784], [-0.002, 0.0, 10.611], [-0.002, 2.517, 10.617], [-0.003, 5.033, 10.621], [-0.003, 7.547, 10.622], [-0.002, 10.063, 10.617], [2.514, 0.0, 10.731], [2.514, 2.516, 10.734], [2.513, 5.032, 10.738], [2.513, 7.548, 10.739], [2.513, 10.064, 10.734], [2.513, 1.258, 11.66], [2.512, 3.772, 11.664], [2.511, 6.29, 11.673], [2.511, 8.808, 11.667], [2.513, 11.323, 11.66], [5.029, 11.326, 11.456], [5.029, 1.255, 11.458], [5.029, 3.776, 11.467], [5.026, 6.29, 11.471], [5.028, 8.804, 11.469], [1.167, 1.255, 12.464], [1.168, 3.77, 12.472], [1.16, 6.29, 12.48], [1.167, 8.81, 12.476], [1.166, 11.326, 12.462], [3.858, 1.257, 12.464], [3.855, 3.767, 12.472], [3.858, 6.29, 12.478], [3.854, 8.812, 12.476], [3.859, 11.324, 12.462], [0.812, 0.0, 13.249], [0.792, 2.508, 13.258], [0.798, 5.021, 13.274], [0.793, 7.557, 13.277], [0.79, 10.074, 13.258], [4.207, -0.0, 13.269], [4.234, 2.508, 13.245], [4.218, 5.02, 13.282], [4.217, 7.557, 13.282], [4.235, 10.074, 13.246], [0.226, 4.301, 15.178], [2.74, 4.258, 14.996], [1.487, 6.302, 15.013], [0.244, 8.314, 15.191], [3.93, 6.303, 15.105], [2.752, 8.354, 15.018], [1.464, 10.43, 15.121], [0.193, 12.593, 15.149], [3.954, 10.426, 15.175], [2.712, 12.596, 14.892], [1.458, 2.187, 15.127], [3.949, 2.188, 15.179], [0.188, 2.743, 17.228], [2.696, 2.746, 17.211], [1.46, 4.841, 17.188], [0.187, 6.911, 17.222], [3.948, 4.833, 17.195], [2.694, 6.936, 17.186], [1.458, 9.03, 17.205], [0.188, 11.129, 17.218], [3.962, 9.02, 17.21], [2.7, 11.137, 17.181], [1.453, 13.225, 17.152], [3.946, 13.223, 17.164], [0.172, 1.314, 19.269], [2.688, 1.314, 19.269], [1.43, 3.411, 19.269], [0.172, 5.508, 19.269], [3.946, 3.411, 19.269], [2.688, 5.508, 19.269], [1.43, 7.604, 19.269], [0.172, 9.701, 19.269], [3.946, 7.604, 19.269], [2.688, 9.701, 19.269], [1.43, 11.798, 19.269], [3.946, 11.798, 19.269], [0.172, 4.11, 21.325], [2.688, 4.11, 21.325], [1.43, 6.206, 21.325], [0.172, 8.303, 21.325], [3.946, 6.206, 21.325], [2.688, 8.303, 21.325], [1.43, 10.4, 21.325], [0.172, 12.496, 21.325], [3.946, 10.4, 21.325], [2.688, 12.496, 21.325], [1.43, 2.013, 21.325], [3.946, 2.013, 21.325]]}, "run_times": ["search of a film's placings with PET-MAD (148 atoms): 103 s on 16 vCPUs (AMD EPYC).", "r²SCAN+rVV10 relaxation of a slab, 5 runs (48 to 148 atoms): 36 to 773 s each on 16 vCPUs (AMD EPYC, Intel Xeon).", "r²SCAN+rVV10 levels of a slab (148 atoms): 119 s on 16 vCPUs (Intel Xeon)."]}